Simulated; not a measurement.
{"formula": "C19H15FO2", "space_group": "P-1", "property": "Bader charges", "method": {"name": "r²SCAN+rVV10, with Bader's analysis of the density", "program": "our DFT code", "known_error": "In our tests on over 100 crystals, our DFT code's and VASP's mean charges of an element differed by 0.01 e in the median, and by about 0.3 e at most, in perchlorates, where our DFT code's match a calculation with all the electrons."}, "notes": ["Sites are numbered by element in the order of the structure's list, and are given only where an element's atoms differ by 0.05 e or more.", "A Bader charge is not an oxidation state: in a salt it's usually smaller, and in an alloy it also counts how the atoms share the space.", "Our own script averages the atoms' charges, and gives any maximum of the density on a bond between two like atoms of a non-metal or metalloid to those atoms.", "The remaining notes are on the crystal's structure and ground state.", "In a crystal of molecules, the gap in r²SCAN+rVV10 was typically 35 to 45% narrower than by G₀W₀ in our tests."], "structure": {"cell": {"a": 7.439, "b": 10.08, "c": 10.57, "alpha": 114.09, "beta": 92.22, "gamma": 102.49}, "sites": [["C", "2i", 0.0047, 0.4887, 0.2227], ["C", "2i", 0.0248, 0.2316, 0.4087], ["C", "2i", 0.0341, 0.9245, 0.7123], ["C", "2i", 0.0418, 0.894, 0.0709], ["C", "2i", 0.0535, 0.6191, 0.7217], ["C", "2i", 0.0829, 0.3516, 0.3554], ["C", "2i", 0.0874, 0.0265, 0.192], ["C", "2i", 0.1272, 0.4875, 0.8603], ["C", "2i", 0.1375, 0.1973, 0.9597], ["C", "2i", 0.1694, 0.2355, 0.5179], ["C", "2i", 0.193, 0.5703, 0.2512], ["C", "2i", 0.2102, 0.0263, 0.7408], ["C", "2i", 0.2457, 0.6921, 0.7472], ["C", "2i", 0.2615, 0.1585, 0.8648], ["C", "2i", 0.2647, 0.4337, 0.3796], ["C", "2i", 0.3108, 0.5638, 0.8862], ["C", "2i", 0.32, 0.5441, 0.3296], ["C", "2i", 0.3412, 0.0057, 0.6365], ["C", "2i", 0.371, 0.6659, 0.8276], ["H", "2i", 0.0794, 0.406, 0.9017], ["H", "2i", 0.0966, 0.7472, 0.5394], ["H", "2i", 0.1047, 0.1602, 0.563], ["H", "2i", 0.1452, 0.8663, 0.0015], ["H", "2i", 0.1788, 0.2995, 0.056], ["H", "2i", 0.217, 0.3485, 0.6021], ["H", "2i", 0.2341, 0.6531, 0.2099], ["H", "2i", 0.2893, 0.1991, 0.4724], ["H", "2i", 0.2965, 0.7699, 0.7025], ["H", "2i", 0.3697, 0.4113, 0.4364], ["H", "2i", 0.3992, 0.2314, 0.8838], ["H", "2i", 0.4105, 0.5435, 0.9493], ["H", "2i", 0.4127, 0.9205, 0.3927], ["H", "2i", 0.4646, 0.6063, 0.3514], ["H", "2i", 0.5166, 0.7237, 0.8452], ["O", "2i", 0.2912, 0.9233, 0.5106], ["O", "2i", 0.4873, 0.9119, 0.3127], ["F", "2i", 0.2613, 0.1147, 0.2162]], "relaxed_in": "r²SCAN+rVV10", "starting_structure": "a measured one from the Crystallography Open Database"}, "values": {"mean_charges_e": {"C": 0.09, "H": 0.09, "O": -1.24, "F": -0.69}, "charges_of_unlike_sites_e": {"C1": -0.02, "C2": 0.06, "C3": 0.03, "C4": 0.0, "C5": -0.03, "C6": -0.02, "C7": 0.47, "C8": -0.04, "C9": -0.02, "C10": -0.02, "C11": -0.05, "C12": -0.02, "C13": -0.05, "C14": -0.02, "C15": -0.03, "C16": -0.05, "C17": -0.04, "C18": 1.64, "C19": -0.04, "H1": 0.06, "H2": 0.07, "H3": 0.03, "H4": 0.1, "H5": 0.08, "H6": 0.03, "H7": 0.06, "H8": 0.01, "H9": 0.04, "H10": 0.05, "H11": 0.08, "H12": 0.02, "H13": 0.66, "H14": 0.05, "H15": 0.07}, "mean_basin_volumes_Å3": {"C": 10.2, "H": 6.1, "O": 17.5, "F": 15.2}}, "ground_state": {"method": "r²SCAN+rVV10", "program": "our DFT code", "energy_above_hull_meV_per_atom": 177, "magnetic_order": "none"}, "notes_on_the_results": {"notes": ["The basins leave out 4% of the cell, where the density is under 0.001 electrons per bohr³.", "The remaining notes are on the crystal's structure and ground state.", "Its volume ends 7% smaller than in the measured structure from which it began. The calculation leaves out thermal and zero-point expansion."]}, "run_times": {"this_property": ["Our DFT code, r²SCAN+rVV10 single point with Bader charges (74 atoms, 72 k-points): 73 s on 16 vCPUs (Intel Xeon)."]}}